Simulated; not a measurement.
{"formula": "Sr2Pt4AgGe3", "space_group": "P-4m2", "property": "orbital make-up of the electronic states", "method": {"name": "r²SCAN, with Löwdin's projections of the states", "program": "our DFT code", "known_error": "In our tests on 61 crystals, our DFT code and VASP agreed within 0.05 eV on a centre and 1 point on a share nine times in ten, but another choice of orbitals often changes a share by 10 to 60% of itself, and typically moves a centre by 0.1 eV, or by 0.3 for an early metal's d and 0.7 for a metal's p."}, "notes": ["Our DFT code projects the states on free atoms' orbitals, made orthogonal by Löwdin's method, and our own script averages over energy, so counts and shares are approximate.", "A shell's centre is the mean energy of the middle 80% of its filled states, over all its element's atoms, and its marks are the means around their 10% and 90% points. Its count includes its share of the bonds, so a formally empty shell has one too.", "Energies are from the Fermi level, and states are counted down to −12 eV, or −17 for Ge 4s and Ge 4p. A shell may have gaps between its marks, so its centre is a mean and needn't be a level. Weight in a distant band can pull a mark far out, and the centre too.", "Densities of states are of both spins, and are converged to about 5%, except beside narrow peaks and in dips. Those at the Fermi level are averaged over about 0.1 eV, so beside a steep edge they take in its tail.", "The rest of the states lies in shells that aren't named, such as most elements' outer s, or in no orbital, as between the atoms. Most metals' empty p shells aren't projected on, so their neighbours' counts and shares take in part of that weight.", "The empty d shell of Sr is projected on for the shares, and not for the counts.", "The d shell of Sr is wide enough to take in part of the neighbours' states, so its weight at the Fermi level can be too high.", "These states are calculated without spin–orbit coupling, which would split Pt 5d."], "structure": {"cell": {"a": 4.409, "c": 10.337}, "sites": [["Sr", "2g", 0, 0.5, 0.2523], ["Pt", "1a", 0, 0, 0], ["Pt", "1b", 0.5, 0.5, 0], ["Pt", "2g", 0, 0.5, 0.6433], ["Ag", "1c", 0.5, 0.5, 0.5], ["Ge", "1d", 0, 0, 0.5], ["Ge", "2g", 0, 0.5, 0.8792]], "relaxed_in": "r²SCAN", "starting_structure": "a calculated one from the Alexandria database"}, "values": {"filled_shells": {"Pt 5d": {"electrons_per_atom": 9.1, "centre_eV": -3.47, "lower_mark_eV": -5.4, "upper_mark_eV": -1.8}, "Ag 4d": {"electrons_per_atom": 9.8, "centre_eV": -4.87, "lower_mark_eV": -5.7, "upper_mark_eV": -2.5}, "Ge 4s": {"electrons_per_atom": 1.6, "centre_eV": -9.06, "lower_mark_eV": -10.5, "upper_mark_eV": -2.5}, "Ge 4p": {"electrons_per_atom": 3.0, "centre_eV": -3.73, "lower_mark_eV": -6.0, "upper_mark_eV": -0.5}}, "states_at_the_fermi_level_per_eV_per_atom": 0.45, "mean_states_per_eV_per_atom_in_ranges_from_the_fermi_level": {"−1.5 to 0 eV": 0.4, "−0.3 to 0 eV": 0.47, "0 to 0.3 eV": 0.49, "0 to 1.5 eV": 0.4}, "shares_at_the_fermi_level_percent": {"Ge 4p": 35, "Pt 5d": 31, "Sr 4d": 16, "Ge 4s": 4, "Ag 4d": 2, "the rest": 13}, "states_at_the_fermi_level_per_eV_per_atom_of_its_element": {"Sr 4d": 0.37, "Pt 5d": 0.35, "Ag 4d": 0.075, "Ge 4s": 0.055, "Ge 4p": 0.53}}, "ground_state": {"method": "r²SCAN", "program": "our DFT code", "energy_above_hull_meV_per_atom": 40, "magnetic_order": "none"}, "notes_on_the_results": {"notes": ["Within 1.5 eV of the Fermi level the density of states, per eV and atom and averaged over about 0.1 eV, is highest (0.55) at −0.45 eV. Within 1.5 eV of the Fermi level it is lowest (0.26) at −1.20 eV."]}, "run_times": {"this_property": ["Our DFT code, r²SCAN single point with density of states, 2 runs (10 atoms, 256 k-points, 1,575-point k-mesh for the density of states): 23 to 36 s each on 16 vCPUs (AMD EPYC).", "Of these, the runs added for the analysis of the shells (methods run: r²SCAN) used 6.1 vCPU-minutes.", "Of these, the runs added for the analysis of the Fermi level (methods run: r²SCAN) used 9.6 vCPU-minutes.", "A calculation may also rest on runs that weren't added for it."]}}